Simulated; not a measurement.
{"formula": "Ba2Si", "space_group": "Pnma", "property": "point defect", "of": {"defect": "Al on Si's site"}, "method": {"name": "HSE06 supercell at one k-point, with the atoms held where r²SCAN left them after a search in PBEsol, and corrected for its size", "program": "VASP 6.6.1, with our DFT code for the band gap and the permittivities, our DFT code for the step to the valence-band top, and pydefect 0.10.1 for the correction", "known_error": "Only two deep acceptors' levels were checked, which were 0.06 and 0.13 eV deeper than measured. Any check of this hybrid's levels against measurement, here or in the notes, used r²SCAN's step from the supercell's highest filled level to the valence-band top. None was repeated with the hybrid's own step, which is used here. That step is calculated in our DFT code, and is taken to be the same in VASP."}, "notes": ["Charges from +3 to −1 were calculated, in a supercell of 48 atoms whose images lie 13.2 Å apart. There, at one mean-value k-point, away from Γ, VASP relaxed 17 defect structures with PBEsol, and then, with r²SCAN, the best at each charge that the defect held. A relaxation stops, often at its first step in the second functional, once it is predicted to gain under 4 meV more in the first or 8 meV in the second, and that gain is counted. One that runs out of steps may have up to 50 meV left. The size correction (after Kumagai and Oba) uses a static permittivity of 26 to 39 by axis, from our DFT code's perturbation theory with r²SCAN. That functional gives this crystal a direct gap of only 0.16 eV, so the permittivity is a rough one, from a coarse k-mesh that avoids the points of high symmetry.", "Only the nearest neighbours are listed, so longer bonds may be left out."], "caution": "Some of these results are doubtful; see the notes after them.", "values": {"host_band_gap_eV": 0.3, "stable_charges": [0, -1], "transition_levels": [{"charges": "0/-1", "above_valence_band_eV": 0.25, "below_conduction_band_eV": 0.05}]}, "structure": {"cell": {"a": 8.465, "b": 5.411, "c": 10.121}, "sites": [["Ba", "4c", 0.0189, 0.25, 0.1715], ["Ba", "4c", 0.1464, 0.25, 0.5835], ["Si", "4c", 0.2492, 0.25, 0.9003]], "relaxed_in": "r²SCAN", "starting_structure": "a calculated one from the Materials Project"}, "ground_state": {"method": "r²SCAN", "program": "our DFT code", "energy_above_hull_meV_per_atom": 0, "magnetic_order": "none"}, "notes_on_the_results": {"notes": ["VASP then ran HSE06 on three of the defect's structures and on the perfect cell, with the atoms held. Those are the states that were stable in r²SCAN or might become so, and the hybrid hasn't tested any other charge. The valence-band top is the perfect cell's highest level, moved by HSE06's own step from its k-point to the true top, and the gap of 0.3 eV is HSE06's by our DFT code. The step from the perfect cell's highest filled level to the valence-band top is 0.38 eV, by two HSE06 runs in our DFT code on r²SCAN's structures: the perfect supercell at its one k-point, and the crystal's own cell on a k-mesh. Having only one k-point shifts that level, usually downwards through the exact exchange, and counting the step from it cancels that error.", "As the Fermi level rises through the gap, the defect's charge goes from 0 to −1. (0/−1) lies 0.25 eV above the valence-band top and 0.05 eV below the conduction-band bottom. No positive state was found to be stable in the gap (though the crossing (+1/0) lies only 0.02 eV inside the valence band).", "At a charge of −1, it has 9 Ba at 3.38 to 4.05 Å, where Si had 9 Ba at 3.32 to 4.07 Å. At a charge of 0, with one unpaired electron and 47% of the atoms' spin on one Al and one Ba, it has 9 Ba at 3.38 to 4.02 Å, where Si had 9 Ba at 3.32 to 4.07 Å.", "The level (0/−1) lies so near the conduction-band bottom that the charge −1 may not be stable.", "The remaining notes are on the crystal's structure and ground state.", "In r²SCAN, a gap as narrow as this crystal's is often half the real one, or less."]}, "run_times": {"this_property": ["Our DFT code, r²SCAN single point, 2 runs (12 atoms): 10 s (24 k-points) and 18 s (90 k-points) on 4 vCPUs (Intel Xeon).", "Our DFT code, HSE06 single point with band energies, 2 runs (12 atoms, 32 k-points): 69 s (bands at 2 k-points) and 92 s (bands at 4 k-points) on 32 vCPUs (Intel Xeon).", "Our DFT code, r²SCAN single point with band energies (12 atoms, 54 k-points, bands at 4 k-points): 15 s on 4 vCPUs (Intel Xeon).", "Our DFT code, r²SCAN DFPT permittivity and Born charges with their ground state (12 atoms, 24 k-points): 3.1 min on 16 vCPUs (Intel Xeon).", "Our DFT code, r²SCAN DFPT Γ-point phonons with their ground state (12 atoms, 24 k-points): 5.2 min on 16 vCPUs (Intel Xeon).", "pydefect, finite-size charge corrections, 21 runs: 1 to 3 s each on 4 vCPUs, summing to 44 s.", "Our DFT code, HSE06 single point of the perfect supercell for the step to the valence-band top (48 atoms, 1 k-point): 32 s on 16 vCPUs (Intel Xeon).", "Our DFT code, HSE06 single point with band edges for the step to the valence-band top (12 atoms, 45 k-points): 67 s on 16 vCPUs (Intel Xeon).", "Its runs, timed or not, include those on the perfect crystal, and the semilocal search for the defect's structures."]}}